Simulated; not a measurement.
{"formula": "C14H18Br2N2", "space_group": "P1", "property": "band gap", "method": {"name": "HSE06, without phonons or spin–orbit coupling, but for the values that name the coupling", "program": "dft", "known_error": ""}, "notes": ["The change that spin–orbit coupling makes to the gap is from HSE06 made self-consistent with it.", "Coordinates of k are in the reciprocal axes of the conventional cell."], "structure": {"cell": {"a": 6, "b": 7.184, "c": 9.678, "alpha": 94.96, "beta": 103.68, "gamma": 113.85}, "sites": [["C", "1a", 0, 0, 0], ["C", "1a", 0.0214, 0.5025, 0.8446], ["C", "1a", 0.1205, 0.4394, 0.7238], ["C", "1a", 0.174, 0.9437, 0.238], ["C", "1a", 0.2142, 0.0382, 0.117], ["C", "1a", 0.3851, 0.9876, 0.357], ["C", "1a", 0.4681, 0.1685, 0.1224], ["C", "1a", 0.6651, 0.2063, 0.242], ["C", "1a", 0.7205, 0.7782, 0.1236], ["C", "1a", 0.7587, 0.8744, 0.0045], ["C", "1a", 0.7958, 0.5381, 0.765], ["C", "1a", 0.8341, 0.1697, 0.4899], ["C", "1a", 0.9058, 0.3801, 0.5808], ["C", "1a", 0.925, 0.8117, 0.2392], ["H", "1a", 0.0287, 0.0687, 0.9065], ["H", "1a", 0.1669, 0.3094, 0.7416], ["H", "1a", 0.1657, 0.6431, 0.9223], ["H", "1a", 0.2892, 0.5693, 0.7159], ["H", "1a", 0.3651, 0.9232, 0.453], ["H", "1a", 0.5064, 0.2377, 0.0304], ["H", "1a", 0.5295, 0.6795, 0.1264], ["H", "1a", 0.5686, 0.24, 0.6446], ["H", "1a", 0.571, 0.4256, 0.5454], ["H", "1a", 0.5958, 0.8516, 0.9149], ["H", "1a", 0.6495, 0.508, 0.8197], ["H", "1a", 0.7784, 0.0453, 0.5502], ["H", "1a", 0.8642, 0.3055, 0.2544], ["H", "1a", 0.8562, 0.6926, 0.7397], ["H", "1a", 0.8968, 0.7409, 0.3321], ["H", "1a", 0.9597, 0.5002, 0.5168], ["H", "1a", 0.9579, 0.3778, 0.904], ["H", "1a", 0.9985, 0.1772, 0.4567], ["N", "1a", 0.6192, 0.116, 0.358], ["N", "1a", 0.6849, 0.3843, 0.6253], ["Br", "1a", 0.3181, 0.9849, 0.7158], ["Br", "1a", 0.374, 0.5308, 0.3794]], "relaxed_in": "r²SCAN+rVV10", "starting_structure": "a measured one from the Crystallography Open Database"}, "values": {"band_gap_eV": 3.23, "gap_type": "indirect", "valence_top_at": "zone-boundary point k = (0, 0, 0.5)", "conduction_bottom_at": "zone-boundary point k = (0.5, −0.5, 0)", "least_direct_gap_eV": 3.29, "least_direct_gap_at": "zone-boundary point k = (0.5, −0.5, 0)", "band_gap_with_spin_orbit_eV": 3.12, "valence_top_with_spin_orbit_at": "near k = (−0.19, 0.15, 0.25)", "least_direct_gap_with_spin_orbit_eV": 3.2}, "ground_state": {"method": "r²SCAN+rVV10", "program": "dft", "energy_above_hull_meV_per_atom": 154, "band_gap_eV": 2.49, "magnetic_order": "none"}, "notes_on_the_results": {"notes": ["The remaining notes are on the crystal's structure and ground state.", "Its volume ends 5% smaller than in the measured structure from which it began. The calculation leaves out thermal and zero-point expansion."]}, "run_times": {"this_property": ["HSE06 single point with band energies, 2 runs (36 atoms, bands at 7 k-points): 23 s (12 k-points) and 39 s (30 k-points) on 16 vCPUs (AMD EPYC).", "r²SCAN+SOC single point with band energies (36 atoms, 18 k-points, with a search for the band edges over many further k-points): 23 s on 16 vCPUs (AMD EPYC).", "HSE06+SOC single point with band energies (36 atoms, 12 k-points, bands at 3 k-points): 2.1 min on 16 vCPUs (AMD EPYC).", "r²SCAN single point, 2 runs (36 atoms): 10 s (30 k-points) and 26 s (120 k-points) on 16 vCPUs (AMD EPYC).", "r²SCAN single point with band energies, 2 runs (36 atoms, 30 k-points): 12 s (bands at 31 k-points) and 18 s (bands at 78 k-points) on 16 vCPUs (AMD EPYC).", "Together these used 74 vCPU-minutes."]}}